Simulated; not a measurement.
{"formula": "Ni3Cu", "space_group": "Imm2", "property": "orbital make-up of the electronic states", "method": {"name": "r²SCAN, with Löwdin's projections of the states", "program": "our DFT code", "known_error": "In our tests on 61 crystals, our DFT code and VASP agreed within 0.05 eV on a centre and 1 point on a share nine times in ten, but another choice of orbitals often changes a share by 10 to 60% of itself, and typically moves a centre by 0.1 eV, or by 0.3 for an early metal's d and 0.7 for a metal's p."}, "notes": ["Our DFT code projects the states on free atoms' orbitals, made orthogonal by Löwdin's method, and our own script averages over energy, so counts and shares are approximate.", "A shell's centre is the mean energy of the middle 80% of its filled states, over all its element's atoms, and its marks are the means around their 10% and 90% points. Its count includes its share of the bonds, so a formally empty shell has one too.", "Energies are from the Fermi level, and states are counted down to −12 eV. A shell may have gaps between its marks, so its centre is a mean and needn't be a level. Weight in a distant band can pull a mark far out, and the centre too.", "Densities of states are of both spins, and are converged to about 5%, except beside narrow peaks and in dips. Those at the Fermi level are averaged over about 0.1 eV, so beside a steep edge they take in its tail.", "The rest of the states lies in shells that aren't named, such as most elements' outer s, or in no orbital, as between the atoms. Most metals' empty p shells aren't projected on, so their neighbours' counts and shares take in part of that weight.", "The remaining notes are on the crystal's structure and ground state.", "r²SCAN can give a metal moments that are too large, or that the real one lacks, and can choose the wrong order."], "caution": "The crystal's structure or ground state is in some doubt; see the notes after the results.", "values": {"filled_shells": {"Ni 3d": {"electrons_per_atom": 8.8, "centre_eV": -2.1, "lower_mark_eV": -4.1, "upper_mark_eV": -0.6}, "Cu 3d": {"electrons_per_atom": 9.8, "centre_eV": -2.99, "lower_mark_eV": -4.5, "upper_mark_eV": -1.2}}, "states_at_the_fermi_level_per_eV_per_atom": 0.81, "mean_states_per_eV_per_atom_in_ranges_from_the_fermi_level": {"−1.5 to 0 eV": 1.92, "−0.3 to 0 eV": 1.0, "0 to 0.3 eV": 1.02, "0 to 1.5 eV": 0.56}, "shares_at_the_fermi_level_percent": {"Ni 3d": 83, "Cu 3d": 5, "the rest": 12}, "states_at_the_fermi_level_per_eV_per_atom_of_its_element": {"Ni 3d": 0.9, "Cu 3d": 0.16}}, "structure": {"cell": {"a": 2.467, "b": 8.118, "c": 4.286}, "sites": [["Ni", "2a", 0, 0, 0], ["Ni", "4d", 0, 0.2528, 0.3344], ["Cu", "2b", 0, 0.5, 0.9984]], "relaxed_in": "r²SCAN", "starting_structure": "a calculated one from the Alexandria database"}, "ground_state": {"method": "r²SCAN", "program": "our DFT code", "energy_above_hull_meV_per_atom": 59, "magnetic_order": "ferromagnetic"}, "notes_on_the_results": {"notes": ["Within 1.5 eV of the Fermi level the density of states, per eV and atom and averaged over about 0.1 eV, is highest (3.31) at −1.00 eV. Within 1.5 eV of the Fermi level it is lowest (0.27) at the upper end of that range.", "The remaining notes are on the crystal's structure and ground state.", "Another structure of this formula, one from Alexandria in space group R-3m, lies 33 meV per atom below the crystal."]}, "run_times": {"this_property": ["Our DFT code, r²SCAN single point with density of states (4 atoms, 15×15×15 k-mesh, 28×28×28 k-mesh for the density of states, spin-polarised): 2.0 min on 16 vCPUs (AMD EPYC)."]}}